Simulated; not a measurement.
{"formula": "Ag6CrF12", "space_group": "R-3", "property": "orbital make-up of the electronic states", "method": {"name": "r²SCAN, with Löwdin's projections of the states", "program": "our DFT code", "known_error": "In our tests on 61 crystals, our DFT code and VASP agreed within 0.05 eV on a centre and 1 point on a share nine times in ten, but another choice of orbitals often changes a share by 10 to 60% of itself, and typically moves a centre by 0.1 eV, or by 0.3 for an early metal's d and 0.7 for a metal's p."}, "notes": ["Our DFT code projects the states on free atoms' orbitals, made orthogonal by Löwdin's method, and our own script averages over energy, so counts and shares are approximate.", "A shell's centre is the mean energy of the middle 80% of its filled states, over all its element's atoms, and its marks are the means around their 10% and 90% points. Its count includes its share of the bonds, so a formally empty shell has one too.", "What a shell has below the lowest energy that is counted, as in the 2s bands of N, O and F, is left out, so its count can be short.", "Energies are from the Fermi level, and states are counted down to −12 eV. A shell may have gaps between its marks, so its centre is a mean and needn't be a level. Weight in a distant band can pull a mark far out, and the centre too.", "Densities of states are of both spins, and are converged to about 5%, except beside narrow peaks and in dips. Those at the Fermi level are averaged over about 0.1 eV, so beside a steep edge they take in its tail.", "The rest of the states lies in shells that aren't named, such as most elements' outer s, or in no orbital, as between the atoms. Most metals' empty p shells aren't projected on, so their neighbours' counts and shares take in part of that weight.", "The remaining notes are on the crystal's structure and ground state.", "Without a U, r²SCAN can turn an insulating oxide or halide with moments into a metal.", "r²SCAN can give a metal moments that are too large, or that the real one lacks, and can choose the wrong order."], "caution": "The crystal's structure or ground state is in some doubt; see the notes after the results.", "values": {"filled_shells": {"Ag 4d": {"electrons_per_atom": 9.6, "centre_eV": -1.89, "lower_mark_eV": -4.4, "upper_mark_eV": -0.8}, "Cr 3d": {"electrons_per_atom": 3.8, "centre_eV": -2.67, "lower_mark_eV": -5.7, "upper_mark_eV": -0.2}, "F 2p": {"electrons_per_atom": 5.6, "centre_eV": -4.31, "lower_mark_eV": -5.7, "upper_mark_eV": -1.9}}, "states_at_the_fermi_level_per_eV_per_atom": 0.28, "mean_states_per_eV_per_atom_in_ranges_from_the_fermi_level": {"−1.5 to 0 eV": 0.89, "−0.3 to 0 eV": 0.53, "0 to 0.3 eV": 0.37, "0 to 1.5 eV": 0.11}, "shares_at_the_fermi_level_percent": {"Ag 4d": 58, "F 2p": 28, "Cr 3d": 10, "the rest": 3}, "states_at_the_fermi_level_per_eV_per_atom_of_its_element": {"Ag 4d": 0.52, "Cr 3d": 0.52, "F 2p": 0.13}}, "structure": {"cell": {"a": 9.935, "c": 9.559}, "sites": [["Ag", "18f", 0.0439, 0.2529, 0.6555], ["Cr", "3a", 0, 0, 0], ["F", "18f", 0.02, 0.2286, 0.3974], ["F", "18f", 0.0451, 0.176, 0.8921]], "relaxed_in": "r²SCAN", "starting_structure": "a calculated one from the Alexandria database"}, "ground_state": {"method": "r²SCAN", "program": "our DFT code", "energy_above_hull_meV_per_atom": 0, "magnetic_order": "ferrimagnetic"}, "notes_on_the_results": {"notes": ["Within 1.5 eV of the Fermi level the density of states, per eV and atom and averaged over about 0.1 eV, is highest (1.91) at the lower end of that range. Within 1.5 eV of the Fermi level it is lowest (0.000) at +1.35 eV.", "The remaining notes are on the crystal's structure and ground state.", "A non-collinear magnetic order, of which none was calculated, is likely to be lower."]}, "run_times": {"this_property": ["Our DFT code, r²SCAN single point with density of states (19 atoms, 6×6×6 k-mesh, 11×11×11 k-mesh for the density of states, spin-polarised): 1.7 min on 16 vCPUs (AMD EPYC)."]}}